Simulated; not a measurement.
{"material": "KTaO₃/YGa₀.₅In₀.₅O₃ on YGa₀.₅In₀.₅O₃(001)", "family": "junctions of perovskite oxides", "design": {"substrate": "YGa0.5In0.5O3", "face": "001", "first": "KTaO3", "second": "YGa0.5In0.5O3"}, "junction": "KTaO₃/YGa₀.₅In₀.₅O₃ on YGa₀.₅In₀.₅O₃(001)", "structure": "perovskite", "substrate": "YGa₀.₅In₀.₅O₃", "face": "(001)", "method": {"program": "dft", "version": "0.2.0 for most permittivities and relaxations of superlattices", "settings": "PAW at 520 eV. Each layer is relaxed in r²SCAN as a strained bulk crystal. Its band edges are those of a dielectric-dependent hybrid, which is PBE0 with its share of exact exchange set once to the inverse of the layer's electronic permittivity in r²SCAN. r²SCAN adds the shifts from a finer k-mesh and from spin–orbit coupling. The potentials at the atoms of an r²SCAN superlattice line up the two layers, whose middles are held while the interfaces relax, and the barriers are the mean of its two interfaces'."}, "check_against_measurements": {"summary": "The barrier for holes was compared with five measured junctions (Schafranek et al., 2011; Treske et al., 2015; Baniecki et al., 2017; Kim et al., 2019; Hoffmann et al., 2026), which are too few for a verdict. Two of the five are photoemission values that their authors think 0.3 and 0.4 eV too small, and two more junctions were left out since laboratories disagree. Its mean error was 0.58 eV in a value, more than the measured values' mean size of 0.34 eV, and 0.43 eV in a change between two junctions, which beats predicting no change (0.73 eV) only through one of the five. Two barriers calculated as 1.1 eV were measured as 0.16 and 0.30 eV, and one calculated as −0.54 eV as 0.15 eV. HSE06, which hadn't been chosen beforehand, did better on the same five, with 0.37 eV in a value and 0.16 eV in a change. The barrier for electrons did worse than predicting no change, with a mean error of 1.2 eV on six junctions, whose values were derived from valence offsets and gaps, or from tunnelling fits that their authors call underestimates (Kim et al., 2017 and 2019; Cho et al., 2021). Alloys and the gaps are unchecked.", "properties": {"barrier for holes": {"bar": "missed, with too few cases, an error in a change of 0.43 eV, against a bar of 0.35 and 0.73 for predicting no change, and an error in a value of 0.58 eV, against a bar of 0.17", "least_change_taken_as_resolved": "0.75 eV"}}, "failed": {"barrier for electrons": "an error in a change of 0.83 eV, against a bar of 0.13 and 0.27 for predicting no change"}}, "warnings": "An alloy is one small ordered cell, the interfaces are undoped, and the atoms don't vibrate. Whether a layer could be grown, or would relax its strain, separate or take another structure, is untested. Each bulk layer keeps a centre of inversion, so a ferroelectric is calculated unpolarised. The superlattice's free planes can polarise. In five junctions with a titanate, barring their moves in the plane changed the r²SCAN line-up by up to 0.05 eV. Relaxed in the DFT code's r²SCAN, eleven alloys' lattice constants lay from 0.1% below to 0.8% above the interpolated ones, so an alloy's strains can be out by that much. Two B cations in equal amounts are in rock-salt order, whose gap may be far from a random alloy's. The layers share an AO plane at one interface and a BO₂ plane at the other, and the barriers are the mean of the two. Those planes leave no charge even where the cations' valences differ, so any electron gas is left out.", "definitions": "The barrier for electrons is the second layer's conduction edge less the first's, and that for holes is the first's valence edge less the second's. Of the four methods, the last is the result, and the only one that the check against measurements speaks of. The substrate only sets the lattice in the plane. Strain is positive under tension, against a lattice that in an alloy is interpolated linearly between calculated ones.", "barriers_from_the_first_layer_into_the_second_eV": {"r²SCAN": {"electrons": 1.547, "holes": -0.201}, "HSE06": {"electrons": 1.483, "holes": -0.193}, "dielectric-dependent hybrid": {"electrons": 1.544, "holes": -0.01}, "that hybrid with spin–orbit coupling": {"electrons": 1.69, "holes": -0.01}}, "calculated_alignment": "between straddling and staggered, as one barrier is under 0.1 eV", "layers": [{"material": "KTaO₃", "is_an_ordered_model_of_an_alloy": false, "strains_along_the_cell_vectors_in_the_plane_percent": [-2.09, -2.09], "principal_strains_in_the_plane_percent": [-2.09, -2.09], "strain_along_the_growth_percent": 0.79, "mean_bonds_A": {"Ta–O": 1.972}, "mean_B_O_B_angles_degrees": {"in the plane": 179.8, "across the plane": 180.0}, "electronic_permittivity_r2scan": 4.86, "share_of_exact_exchange": 0.206, "orbitals_of_the_edges_r2scan": {"valence": {"O 2p": 0.999}, "conduction": {"Ta 5d": 1.0}}, "gap_eV": {"r²SCAN": 2.68, "HSE06": 3.64, "dielectric-dependent hybrid": 3.999, "that hybrid with spin–orbit coupling": 3.853}, "structure_before_relaxing_A": {"symbols": ["O", "O", "O", "O", "O", "O", "O", "O", "O", "O", "O", "O", "Ta", "Ta", "Ta", "Ta", "K", "K", "K", "K"], "cell": [[5.525, 0.0, 0.0], [0.0, 5.525, 0.0], [0.0, 0.0, 8.081827]], "positions": [[1.243125, 1.519375, -0.202056], [4.005625, 1.243125, 0.202056], [1.519375, 4.281875, -0.202056], [4.281875, 4.005625, 0.202056], [0.276236, 0.0, 2.020457], [2.486264, 2.7625, 2.020457], [1.243125, 1.519375, 4.24297], [4.005625, 1.243125, 3.838858], [1.519375, 4.281875, 4.24297], [4.281875, 4.005625, 3.838858], [-0.276236, 0.0, 6.06137], [3.038736, 2.7625, 6.06137], [0.0, 0.0, 0.0], [2.7625, 2.7625, 0.0], [0.0, 0.0, 4.040914], [2.7625, 2.7625, 4.040914], [2.7625, 0.0, 2.020457], [0.0, 2.7625, 2.020457], [2.7625, 0.0, 6.06137], [0.0, 2.7625, 6.06137]]}, "structure_after_relaxing_A": {"symbols": ["O", "O", "O", "O", "O", "O", "O", "O", "O", "O", "O", "O", "Ta", "Ta", "Ta", "Ta", "K", "K", "K", "K"], "cell": [[5.525, 0.0, 0.0], [0.0, 5.525, 0.0], [0.0, 0.0, 8.042912]], "positions": [[1.37913, 1.383364, 8.042019], [4.14163, 1.379136, 0.000894], [1.38337, 4.145864, 8.042019], [4.14587, 4.141636, 0.000894], [0.000845, 0.000178, 2.010728], [2.761655, 2.762678, 2.010728], [1.37913, 1.383364, 4.02235], [4.14163, 1.379136, 4.020562], [1.38337, 4.145864, 4.02235], [4.14587, 4.141636, 4.020562], [5.524155, -0.000178, 6.032184], [2.763345, 2.762322, 6.032184], [0.0, 0.0, 0.0], [2.7625, 2.7625, 0.0], [0.0, 0.0, 4.021456], [2.7625, 2.7625, 4.021456], [2.762483, 2e-06, 2.010728], [1.7e-05, 2.762502, 2.010728], [2.762517, -2e-06, 6.032184], [-1.7e-05, 2.762498, 6.032184]]}}, {"material": "YGa₀.₅In₀.₅O₃", "is_an_ordered_model_of_an_alloy": true, "strains_along_the_cell_vectors_in_the_plane_percent": [0.0, 0.0], "principal_strains_in_the_plane_percent": [0.0, 0.0], "strain_along_the_growth_percent": 0.36, "mean_bonds_A": {"In–O": 2.156, "Ga–O": 1.996}, "mean_B_O_B_angles_degrees": {"in the plane": 142.2, "across the plane": 138.1}, "electronic_permittivity_r2scan": 4.23, "share_of_exact_exchange": 0.237, "orbitals_of_the_edges_r2scan": {"valence": {"O 2p": 0.953, "In 4d": 0.028, "Ga 3d": 0.017}, "conduction": {"O 2s": 0.282, "O 2p": 0.134, "In 5s": 0.229, "Ga 4s": 0.132, "Y 4s": 0.011, "Y 5s": 0.21}}, "gap_eV": {"r²SCAN": 4.026, "HSE06": 4.93, "dielectric-dependent hybrid": 5.533, "that hybrid with spin–orbit coupling": 5.534}, "structure_before_relaxing_A": {"symbols": ["O", "O", "O", "O", "O", "O", "O", "O", "O", "O", "O", "O", "In", "Ga", "Ga", "In", "Y", "Y", "Y", "Y"], "cell": [[5.525, 0.0, 0.0], [0.0, 5.525, 0.0], [0.0, 0.0, 7.813]], "positions": [[1.243125, 1.519375, -0.195338], [4.005625, 1.243125, 0.195338], [1.519375, 4.281875, -0.195338], [4.281875, 4.005625, 0.195338], [0.276231, 0.0, 1.95325], [2.486269, 2.7625, 1.95325], [1.243125, 1.519375, 4.101838], [4.005625, 1.243125, 3.711162], [1.519375, 4.281875, 4.101838], [4.281875, 4.005625, 3.711162], [-0.276231, 0.0, 5.85975], [3.038731, 2.7625, 5.85975], [0.0, 0.0, 0.0], [2.7625, 2.7625, 0.0], [0.0, 0.0, 3.9065], [2.7625, 2.7625, 3.9065], [2.7625, 0.0, 1.95325], [0.0, 2.7625, 1.95325], [2.7625, 0.0, 5.85975], [0.0, 2.7625, 5.85975]]}, "structure_after_relaxing_A": {"symbols": ["O", "O", "O", "O", "O", "O", "O", "O", "O", "O", "O", "O", "In", "Ga", "Ga", "In", "Y", "Y", "Y", "Y"], "cell": [[5.525, 0.0, 0.0], [0.0, 5.525, 0.0], [-0.114037, 0.0, 7.841321]], "positions": [[1.045575, 1.727727, 7.322104], [3.756426, 1.126389, 0.504765], [1.654538, 4.398611, 7.336556], [4.365389, 3.797273, 0.519217], [0.666474, 0.278228, 2.041992], [2.039008, 3.040728, 1.878668], [0.936907, 1.636111, 4.425425], [3.865093, 1.034773, 3.401443], [1.54587, 4.490227, 4.439878], [4.474056, 3.888889, 3.415896], [4.744489, -0.278228, 5.799329], [3.371955, 2.484272, 5.962653], [-0.0, -0.0, 0.0], [2.7625, 2.7625, 0.0], [-0.057018, -0.0, 3.920661], [2.705482, 2.7625, 3.920661], [2.83122, -0.330701, 1.933732], [-0.125738, 2.431799, 1.986928], [2.579743, 0.330701, 5.907589], [0.011702, 3.093201, 5.854393]]}}], "superlattice": {"thicknesses_A": {"KTaO₃": 22.1, "YGa₀.₅In₀.₅O₃": 25.5}, "atoms_held": [1, 3, 6, 8, 11, 14, 17, 20, 23, 26, 29, 31, 34, 36, 39, 42, 45, 48, 51, 53, 56, 59, 63, 66, 70, 73, 76, 79, 82, 85, 89, 92, 95, 98, 102, 105, 108, 111, 115, 118], "structure_before_relaxing_A": {"symbols": ["O", "O", "O", "O", "O", "O", "O", "O", "O", "O", "O", "O", "O", "O", "O", "O", "O", "O", "O", "O", "O", "O", "O", "O", "O", "O", "O", "O", "O", "O", "O", "O", "O", "Ta", "Ta", "Ta", "Ta", "Ta", "Ta", "Ta", "Ta", "Ta", "Ta", "Ta", "K", "K", "K", "K", "K", "K", "K", "K", "K", "K", "K", "O", "O", "O", "O", "O", "O", "O", "O", "O", "O", "O", "O", "O", "O", "O", "O", "O", "O", "O", "O", "O", "O", "O", "O", "O", "O", "O", "O", "O", "O", "O", "O", "O", "O", "O", "O", "O", "O", "O", "In", "In", "In", "Ga", "Ga", "Ga", "Ga", "Ga", "Ga", "Ga", "In", "In", "In", "Y", "Y", "Y", "Y", "Y", "Y", "Y", "Y", "Y", "Y", "Y", "Y", "Y"], "cell": [[5.525, 0.0, 0.0], [0.0, 5.525, 0.0], [-0.37062, 0.0, 47.602301]], "positions": [[1.00851, 1.383364, 47.601408], [1.37913, 1.383364, 8.042019], [1.37913, 1.383364, 16.084931], [4.14163, 1.379136, 8.043806], [4.14163, 1.379136, 16.086718], [1.01275, 4.145864, 47.601408], [1.38337, 4.145864, 8.042019], [1.38337, 4.145864, 16.084931], [4.14587, 4.141636, 8.043806], [4.14587, 4.141636, 16.086718], [0.000845, 0.000178, 2.010728], [0.000845, 0.000178, 10.05364], [0.000845, 0.000178, 18.096552], [2.761655, 2.762678, 2.010728], [2.761655, 2.762678, 10.05364], [2.761655, 2.762678, 18.096552], [1.37913, 1.383364, 4.02235], [1.37913, 1.383364, 12.065262], [1.37913, 1.383364, 20.108174], [4.14163, 1.379136, 4.020562], [4.14163, 1.379136, 12.063474], [4.14163, 1.379136, 20.106386], [1.38337, 4.145864, 4.02235], [1.38337, 4.145864, 12.065262], [1.38337, 4.145864, 20.108174], [4.14587, 4.141636, 4.020562], [4.14587, 4.141636, 12.063474], [4.14587, 4.141636, 20.106386], [-0.000845, 5.524822, 6.032184], [-0.000845, 5.524822, 14.075096], [2.763345, 2.762322, 6.032184], [2.763345, 2.762322, 14.075096], [2.763345, 2.762322, 22.118008], [0.0, 0.0, -0.0], [0.0, 0.0, 8.042912], [-0.0, 0.0, 16.085824], [2.7625, 2.7625, 8.042912], [2.7625, 2.7625, 16.085824], [0.0, 0.0, 4.021456], [-0.0, 0.0, 12.064368], [0.0, 0.0, 20.10728], [2.7625, 2.7625, 4.021456], [2.7625, 2.7625, 12.064368], [2.7625, 2.7625, 20.10728], [2.762483, 2e-06, 2.010728], [2.762483, 2e-06, 10.05364], [2.762483, 2e-06, 18.096552], [1.7e-05, 2.762502, 2.010728], [1.7e-05, 2.762502, 10.05364], [1.7e-05, 2.762502, 18.096552], [2.762517, 5.524998, 6.032184], [2.762517, 5.524998, 14.075096], [-1.7e-05, 2.762498, 6.032184], [-1.7e-05, 2.762498, 14.075096], [-1.7e-05, 2.762498, 22.118008], [1.131103, 1.727727, 23.559121], [1.017066, 1.727727, 31.400442], [0.903029, 1.727727, 39.241763], [3.727917, 1.126389, 24.583103], [3.61388, 1.126389, 32.424424], [3.499843, 1.126389, 40.265745], [3.756426, 1.126389, 0.504765], [1.740066, 4.398611, 23.573573], [1.626029, 4.398611, 31.414894], [1.511992, 4.398611, 39.256215], [4.33688, 3.797273, 24.597555], [4.222843, 3.797273, 32.438876], [4.108806, 3.797273, 40.280197], [4.365389, 3.797273, 0.519217], [0.637965, 0.278228, 26.12033], [0.523928, 0.278228, 33.961651], [0.409891, 0.278228, 41.802972], [2.010499, 3.040728, 25.957006], [1.896462, 3.040728, 33.798327], [1.782425, 3.040728, 41.639648], [0.908398, 1.636111, 28.503763], [0.794361, 1.636111, 36.345084], [0.680324, 1.636111, 44.186405], [3.836584, 1.034773, 27.479781], [3.722547, 1.034773, 35.321102], [3.60851, 1.034773, 43.162423], [1.517361, 4.490227, 28.518216], [1.403324, 4.490227, 36.359537], [1.289287, 4.490227, 44.200858], [4.445547, 3.888889, 27.494234], [4.33151, 3.888889, 35.335555], [4.217473, 3.888889, 43.176876], [4.830017, 5.246772, 22.036346], [4.71598, 5.246772, 29.877667], [4.601943, 5.246772, 37.718988], [4.487906, 5.246772, 45.560309], [3.343446, 2.484272, 30.040991], [3.229409, 2.484272, 37.882312], [3.115372, 2.484272, 45.723633], [-0.028509, 0.0, 24.078338], [-0.142546, 0.0, 31.919659], [-0.256583, 0.0, 39.76098], [2.733991, 2.7625, 24.078338], [2.619954, 2.7625, 31.919659], [2.505917, 2.7625, 39.76098], [2.7625, 2.7625, -0.0], [-0.085527, 0.0, 27.998999], [-0.199564, 0.0, 35.84032], [-0.313601, 0.0, 43.681641], [2.676973, 2.7625, 27.998999], [2.562936, 2.7625, 35.84032], [2.448899, 2.7625, 43.681641], [2.802711, 5.194299, 26.01207], [2.688674, 5.194299, 33.853391], [2.574637, 5.194299, 41.694712], [-0.154247, 2.431799, 26.065266], [5.256716, 2.431799, 33.906587], [5.142679, 2.431799, 41.747908], [2.665271, 0.330701, 22.144606], [2.551234, 0.330701, 29.985927], [2.437197, 0.330701, 37.827248], [2.32316, 0.330701, 45.668569], [-0.016807, 3.093201, 29.932731], [-0.130844, 3.093201, 37.774052], [-0.244881, 3.093201, 45.615373]]}, "structure_after_relaxing_A": {"symbols": ["O", "O", "O", "O", "O", "O", "O", "O", "O", "O", "O", "O", "O", "O", "O", "O", "O", "O", "O", "O", "O", "O", "O", "O", "O", "O", "O", "O", "O", "O", "O", "O", "O", "Ta", "Ta", "Ta", "Ta", "Ta", "Ta", "Ta", "Ta", "Ta", "Ta", "Ta", "K", "K", "K", "K", "K", "K", "K", "K", "K", "K", "K", "O", "O", "O", "O", "O", "O", "O", "O", "O", "O", "O", "O", "O", "O", "O", "O", "O", "O", "O", "O", "O", "O", "O", "O", "O", "O", "O", "O", "O", "O", "O", "O", "O", "O", "O", "O", "O", "O", "O", "In", "In", "In", "Ga", "Ga", "Ga", "Ga", "Ga", "Ga", "Ga", "In", "In", "In", "Y", "Y", "Y", "Y", "Y", "Y", "Y", "Y", "Y", "Y", "Y", "Y", "Y"], "cell": [[5.525, 0.0, 0.0], [0.0, 5.525, 0.0], [-0.37062, 0.0, 47.602301]], "positions": [[0.809305, 1.530418, 47.174075], [1.37913, 1.383364, 8.042019], [1.382376, 1.378348, 16.052969], [4.14163, 1.379136, 8.043806], [4.144736, 1.388659, 16.119464], [1.198667, 4.325646, 47.179774], [1.38337, 4.145864, 8.042019], [1.370202, 4.142762, 16.043138], [4.14587, 4.141636, 8.043806], [4.136374, 4.153004, 16.105582], [0.126037, 0.005202, 1.978515], [0.000845, 0.000178, 10.05364], [0.095666, -0.003443, 18.093949], [2.66471, 2.767517, 2.009836], [2.761655, 2.762678, 10.05364], [2.650392, 2.801374, 18.087845], [1.386241, 1.358402, 4.053352], [1.37913, 1.383364, 12.065262], [1.307248, 1.489928, 20.270125], [4.154117, 1.365919, 3.975525], [4.14163, 1.379136, 12.063474], [4.005045, 1.260388, 19.937141], [1.371786, 4.13043, 4.055774], [1.38337, 4.145864, 12.065262], [1.608418, 4.398353, 20.410936], [4.150241, 4.1404, 3.977525], [4.14587, 4.141636, 12.063474], [4.332687, 3.997804, 19.93094], [-0.017821, 5.520855, 6.030452], [-0.000845, 5.524822, 14.075096], [2.779772, 2.757816, 6.037455], [2.763345, 2.762322, 14.075096], [3.066714, 2.620823, 22.000037], [-0.088305, 0.019025, 0.062658], [0.0, 0.0, 8.042912], [0.003324, -0.000331, 16.069492], [2.7625, 2.7625, 8.042912], [2.751797, 2.767145, 16.086399], [0.008873, -0.014293, 4.068256], [0.0, 0.0, 12.064368], [-0.041899, 0.060583, 20.092226], [2.758877, 2.747641, 3.944286], [2.7625, 2.7625, 12.064368], [2.791572, 2.859031, 20.125061], [2.750187, -0.048257, 2.037954], [2.762483, 2e-06, 10.05364], [2.755429, 0.015705, 18.051343], [0.010592, 2.726349, 2.030348], [1.7e-05, 2.762502, 10.05364], [-0.00621, 2.745469, 18.03826], [2.765024, 5.518759, 6.030152], [2.762517, 5.524998, 14.075096], [-8.7e-05, 2.75585, 6.029715], [-1.7e-05, 2.762498, 14.075096], [0.043274, 2.901872, 22.170806], [1.377161, 1.529503, 23.700009], [1.017066, 1.727727, 31.400442], [0.906294, 1.728006, 39.241424], [3.886678, 1.139358, 24.462721], [3.61388, 1.126389, 32.424424], [3.504265, 1.148445, 40.294719], [3.905025, 1.121952, 0.113475], [1.926959, 4.442452, 23.697121], [1.626029, 4.398611, 31.414894], [1.506119, 4.403694, 39.259813], [4.365726, 3.789357, 24.628119], [4.222843, 3.797273, 32.438876], [4.089786, 3.819085, 40.314645], [4.42238, 3.893334, 0.084305], [0.678283, 0.237853, 26.165591], [0.523928, 0.278228, 33.961651], [0.403928, 0.291866, 41.816729], [2.048572, 3.037569, 25.994071], [1.896462, 3.040728, 33.798327], [1.756719, 3.055516, 41.644496], [0.939778, 1.623084, 28.514018], [0.794361, 1.636111, 36.345084], [0.647665, 1.649385, 44.214706], [3.877333, 1.04519, 27.430593], [3.722547, 1.034773, 35.321102], [3.590511, 1.031292, 43.196373], [1.526025, 4.467343, 28.562138], [1.403324, 4.490227, 36.359537], [1.280955, 4.506221, 44.233462], [4.481278, 3.872861, 27.502596], [4.33151, 3.888889, 35.335555], [4.21092, 3.891574, 43.241179], [5.024562, 5.531179, 22.005212], [4.716003, 5.248952, 29.876575], [4.601943, 5.246772, 37.718988], [4.590881, 5.336062, 45.613572], [3.360531, 2.477056, 30.049334], [3.229409, 2.484272, 37.882312], [2.988014, 2.538314, 45.690185], [0.090561, -0.106179, 24.111889], [-0.142546, 0.0, 31.919659], [-0.260274, 0.008747, 39.767707], [2.740466, 2.760469, 24.153889], [2.619954, 2.7625, 31.919659], [2.49829, 2.771309, 39.764221], [2.818284, 2.807954, 0.031104], [-0.058684, -0.016738, 28.003787], [-0.199564, 0.0, 35.84032], [-0.299791, 0.009627, 43.696903], [2.710247, 2.769011, 28.015854], [2.562936, 2.7625, 35.84032], [2.397265, 2.763066, 43.671985], [2.856675, 5.212489, 25.951376], [2.688674, 5.194299, 33.853391], [2.570595, 5.206758, 41.712086], [-0.113416, 2.393617, 26.077239], [5.256716, 2.431799, 33.906587], [5.112472, 2.440387, 41.781239], [2.754022, 0.366848, 22.276936], [2.551892, 0.329253, 29.993559], [2.437197, 0.330701, 37.827248], [2.330763, 0.317838, 45.715078], [0.001468, 3.093752, 29.923456], [-0.130844, 3.093201, 37.774052], [-0.314146, 3.080499, 45.666586]]}}, "run_times": ["r²SCAN relaxation of a strained layer in the DFT code, 4 runs (20 atoms): 40 to 66 s each on 16 vCPUs (Intel Xeon).", "r²SCAN bands and permittivity of a strained layer in the DFT code, 2 runs (20 atoms): 108 to 168 s each on 16 vCPUs (Intel Xeon).", "r²SCAN, HSE06, dielectric-dependent hybrid and spin–orbit levels of a strained layer in the DFT code, 2 runs (20 atoms): 148 to 191 s each on 16 vCPUs (Intel Xeon).", "r²SCAN relaxation of the superlattice (120 atoms): 349 s on 16 vCPUs (Intel Xeon)."]}